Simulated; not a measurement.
{"material": "amorphous SiO₂/largely crystalline HfO₂ with an oxide layer of 75% Th and 25% Ba", "family": "dipole layers between amorphous silica and largely crystalline hafnia", "design": {"dopant": "Th", "codopant": "Ba", "share": 25}, "added_cations_1e14_per_cm2": {"Ba": 1.81, "Th": 5.44}, "method": "Learned potentials made this structure. NEP89 quenched the two films, and PET-MAD relaxed them, and then, with every mass set to 25 u, melted the middle of the stack at 5000 K, held it at 3200 K for 4.5 ps, cooled it to 1400 K in 9 ps and then to 100 K, and relaxed it. r²SCAN at 500 eV (PAW, Γ point, dipole correction) then relaxed it for up to 12 steps, towards 0.12 eV/Å. Atoms tagged 0 stayed where the potentials put them, and those tagged 2 moved as one body. The undoped stacks' and crystalline oxides' values were calculated beforehand in the DFT code, with the same PAW files. A threshold shift is the vacuum step of a blank, which is the same stack with a layer of HfO₂, less this stack's.", "check_against_measurements": "This method missed its check: for six elements, differences between mean shifts were 0.32 V off, where 0.25 was allowed and predicting no change gives 0.44. That supports a large change's direction, and not its size. The other quantities are unchecked. No measured shift was compared for Ba. No measured shift was compared for Th.", "limits": "There is no silicon channel, gate metal or fixed charge, and the layer was put at the interface by hand. The potentials have no explicit long-range electrostatics. PET-MAD's energies favour large dipoles more than r²SCAN's do, so it probably exaggerates differences between layers. The slab's free faces can set its gap. The melt's height is fixed by an assumed volume for each oxide, which the added thickness mostly repeats.", "note": "This is one small glass. Its step scatters from glass to glass by 0.6 to 1.2 V, depending on the layer, so only the mean of many is a prediction. A state's shares are as the DFT code divides it among the atoms, and another division would give other shares.", "zero_of_the_shifts": "The blank only adds HfO₂ to HfO₂, which should shift nothing, yet its vacuum step lies 0.26 ± 0.05 V from that of the stack with no layer, for an unknown cause. So the zero of these shifts is unsure by about that much, and those from the blank were mostly more negative than the measured ones.", "threshold_shift_of_all_cells_V": {"mean": -0.793, "standard_error": 0.072, "cells": 128, "mean_from_the_stack_with_no_layer": -0.529}, "r2SCAN": {"vacuum_step_hafnia_less_silica_eV": -0.389, "slab_gap_eV": 4.052, "highest_filled_state_shares": {"Si": 0.0, "O": 0.95, "Hf": 0.05, "Th": 0.0, "Ba": 0.0}, "lowest_empty_state_shares": {"Si": 0.08, "O": 0.6, "Hf": 0.04, "Th": 0.23, "Ba": 0.05}, "threshold_shift_V": -1.237, "largest_force_left_eV_per_angstrom": 0.032, "dopants": {"Ba": {"effective_coordination_number": 5.66, "oxygen_bond_angstrom": 2.749, "share_of_its_oxygens_on_Si": 0.46, "share_of_its_oxygens_on_Hf": 0.54}, "Th": {"effective_coordination_number": 5.64, "oxygen_bond_angstrom": 2.328, "share_of_its_oxygens_on_Si": 0.36, "share_of_its_oxygens_on_Hf": 0.64}}, "Si_O_Si_bridges": 42, "oxygens_on_one_Si": 12, "O_O_bonds": 0}, "structure_from_the_learned_potentials": {"cell_angstrom": [10.5, 10.5, 30.0], "elements": "Si Si O O Si O O Si O Si Si Si O O O O Si Si O O O O Si O O O O O Si O Si O O O O O Si O Si O Si O O O O O O O O O Si O Si Si Si Si O Si O O O O O Si Si O O O O O O Si O O O O O O Hf O O O O O Hf O O Hf O Hf O O Hf O O O Hf Hf O Hf Hf O O Hf O O O O Hf Hf O Hf Hf Hf O O O O Hf O O O O O O O Hf O Hf Hf O O Hf O O O O Hf Hf Hf O Hf O O O O Th Ba Th O O O O Th O O O O O O Ba Th Th Th O O", "tags": "1001111011100101110100101010010110101001110001111110100011100001001110101122122121122222211111211212222112122221212111122211111121222121212111221111111111111111111111", "positions_angstrom": [[2.616, 9.498, 16.238], [10.06, 7.42, 6.42], [2.42, 7.739, 7.558], [3.446, 8.028, 9.85], [0.896, 3.151, 15.602], [9.795, 3.155, 12.1], [6.612, 5.523, 10.292], [6.4, 3.985, 6.966], [4.767, 1.669, 10.664], [2.14, 0.758, 13.822], [7.949, 9.739, 10.931], [7.18, 6.887, 6.113], [9.618, 8.591, 7.471], [1.889, 3.439, 16.815], [2.889, 2.609, 8.482], [0.775, 9.52, 10.291], [10.418, 4.109, 10.927], [7.593, 4.356, 9.757], [6.654, 5.325, 6.023], [0.666, 3.394, 9.653], [2.307, 5.9, 5.762], [6.117, 7.909, 5.383], [5.193, 5.375, 11.057], [0.992, 3.598, 6.956], [4.194, 4.556, 10.051], [8.722, 7.001, 5.554], [10.161, 8.311, 12.645], [6.251, 1.048, 8.53], [8.091, 9.01, 7.836], [5.385, 4.45, 12.337], [3.432, 8.661, 8.408], [9.268, 10.438, 11.552], [9.247, 7.848, 16.74], [0.709, 1.144, 8.403], [7.116, 2.876, 10.311], [4.889, 4.062, 7.535], [8.579, 7.928, 13.109], [2.571, 5.163, 8.237], [4.986, 8.916, 6.008], [2.3, 0.946, 10.554], [1.569, 0.136, 9.363], [1.391, 1.902, 14.646], [0.806, 8.001, 5.516], [0.138, 6.085, 7.18], [6.625, 2.439, 6.385], [7.666, 8.409, 11.831], [4.794, 6.882, 11.604], [8.706, 6.385, 13.612], [0.803, 5.221, 11.745], [9.066, 4.763, 10.241], [3.73, 8.093, 11.417], [2.778, 10.134, 8.401], [0.174, 9.681, 11.822], [1.266, 2.675, 8.291], [3.678, 4.028, 8.602], [6.469, 0.862, 6.905], [2.48, 7.837, 12.371], [3.659, 0.745, 11.364], [3.331, 1.332, 12.842], [7.447, 4.266, 8.165], [7.717, 10.283, 6.849], [4.834, 8.659, 7.614], [3.55, 8.438, 5.321], [6.268, 1.527, 10.081], [1.484, 5.181, 7.011], [7.299, 7.582, 7.599], [1.068, 0.002, 12.864], [8.039, 9.385, 9.386], [6.808, 0.36, 11.095], [5.354, 0.035, 5.98], [4.194, 9.691, 11.65], [2.321, 7.546, 5.943], [7.492, 9.637, 18.949], [2.529, 2.451, 19.056], [3.648, 4.321, 24.628], [6.094, 7.816, 24.676], [4.433, 0.112, 19.137], [6.414, 6.064, 22.863], [7.53, 0.816, 23.143], [7.914, 2.898, 18.765], [3.693, 6.061, 22.667], [2.55, 5.959, 18.756], [2.602, 7.65, 21.105], [8.947, 9.563, 22.667], [7.531, 4.315, 23.15], [8.901, 7.816, 24.624], [3.647, 0.817, 24.619], [2.282, 7.813, 23.145], [6.089, 0.811, 24.668], [9.082, 4.138, 17.62], [7.788, 7.81, 21.057], [8.008, 5.529, 18.794], [8.827, 9.614, 20.416], [4.748, 8.05, 19.731], [8.895, 0.818, 24.62], [4.355, 1.947, 15.117], [1.359, 4.202, 19.022], [10.195, 6.064, 24.252], [0.132, 5.351, 17.835], [2.282, 4.315, 23.15], [4.947, 9.562, 24.247], [6.412, 2.566, 22.861], [1.167, 9.564, 22.865], [6.388, 4.259, 19.48], [5.933, 6.038, 15.122], [6.093, 4.311, 24.679], [7.724, 4.258, 21.054], [8.941, 2.569, 22.667], [4.944, 6.062, 24.255], [2.279, 0.816, 23.148], [3.692, 2.572, 22.669], [8.902, 6.114, 20.561], [7.534, 7.813, 23.149], [3.805, 2.716, 20.628], [1.163, 6.063, 22.858], [10.345, 0.849, 20.731], [10.244, 4.448, 20.351], [10.08, 7.643, 20.067], [9.112, 2.498, 20.499], [8.899, 4.321, 24.625], [3.695, 9.561, 22.663], [1.162, 2.564, 22.858], [10.085, 9.977, 18.632], [4.787, 4.077, 16.718], [2.485, 4.311, 20.856], [2.624, 0.86, 21.003], [1.169, 0.724, 19.236], [7.845, 0.887, 21.007], [10.194, 9.563, 24.254], [3.848, 6.161, 20.387], [0.844, 7.812, 24.675], [0.838, 0.816, 24.677], [4.944, 2.564, 24.254], [6.34, 7.702, 17.058], [0.842, 4.312, 24.675], [5.224, 2.632, 19.194], [3.651, 7.815, 24.618], [3.475, 9.422, 20.523], [10.193, 2.564, 24.252], [7.703, 6.996, 15.796], [2.121, 0.295, 17.113], [5.7, 9.327, 18.215], [6.418, 9.562, 22.855], [8.941, 6.066, 22.667], [4.986, 4.436, 20.952], [1.935, 9.349, 19.287], [4.13, 1.87, 17.278], [8.638, 0.271, 16.805], [0.525, 7.76, 18.072], [3.168, 5.676, 14.666], [2.878, 10.116, 14.718], [9.804, 2.805, 16.002], [7.901, 8.645, 14.409], [4.979, 3.956, 14.414], [7.035, 2.764, 14.248], [8.309, 5.035, 16.011], [10.451, 2.541, 18.714], [5.975, 0.309, 16.811], [0.572, 4.418, 14.592], [5.207, 5.732, 18.811], [5.689, 10.496, 14.218], [4.378, 6.343, 16.791], [1.4, 6.354, 13.606], [8.775, 3.921, 13.91], [4.003, 8.832, 16.771], [1.619, 8.226, 16.048]]}, "structure_after_r2SCAN": {"cell_angstrom": [10.5, 10.5, 30.0], "elements": "Si Si O O Si O O Si O Si Si Si O O O O Si Si O O O O Si O O O O O Si O Si O O O O O Si O Si O Si O O O O O O O O O Si O Si Si Si Si O Si O O O O O Si Si O O O O O O Si O O O O O O Hf O O O O O Hf O O Hf O Hf O O Hf O O O Hf Hf O Hf Hf O O Hf O O O O Hf Hf O Hf Hf Hf O O O O Hf O O O O O O O Hf O Hf Hf O O Hf O O O O Hf Hf Hf O Hf O O O O Th Ba Th O O O O Th O O O O O O Ba Th Th Th O O", "tags": "1001111011100101110100101010010110101001110001111110100011100001001110101122122121122222211111211212222112122221212111122211111121222121212111221111111111111111111111", "positions_angstrom": [[2.599, 9.185, 16.064], [10.06, 7.42, 6.42], [2.42, 7.739, 7.558], [3.432, 7.973, 9.822], [0.924, 2.967, 15.531], [9.86, 3.022, 12.026], [6.647, 5.512, 10.27], [6.4, 3.985, 6.966], [4.783, 1.634, 10.631], [2.234, 0.6, 13.779], [7.978, 9.702, 10.936], [7.18, 6.887, 6.113], [9.618, 8.591, 7.471], [1.891, 3.229, 16.768], [2.889, 2.609, 8.482], [0.792, 9.472, 10.256], [10.448, 4.067, 10.93], [7.62, 4.335, 9.759], [6.654, 5.325, 6.023], [0.692, 3.411, 9.631], [2.307, 5.9, 5.762], [6.117, 7.909, 5.383], [5.235, 5.349, 11.041], [0.992, 3.598, 6.956], [4.207, 4.56, 10.036], [8.722, 7.001, 5.554], [10.188, 8.219, 12.604], [6.251, 1.048, 8.53], [8.091, 9.01, 7.836], [5.432, 4.393, 12.287], [3.432, 8.661, 8.408], [9.308, 10.381, 11.551], [9.268, 7.509, 16.689], [0.709, 1.144, 8.403], [7.14, 2.853, 10.299], [4.889, 4.062, 7.535], [8.62, 7.813, 13.072], [2.571, 5.163, 8.237], [4.986, 8.916, 6.008], [2.304, 0.932, 10.541], [1.562, 0.127, 9.36], [1.494, 1.737, 14.611], [0.806, 8.001, 5.516], [0.138, 6.085, 7.18], [6.625, 2.439, 6.385], [7.694, 8.363, 11.82], [4.853, 6.864, 11.556], [8.729, 6.258, 13.537], [0.805, 5.175, 11.761], [9.089, 4.726, 10.25], [3.748, 8.036, 11.387], [2.778, 10.134, 8.401], [0.205, 9.59, 11.798], [1.266, 2.675, 8.291], [3.678, 4.028, 8.602], [6.469, 0.862, 6.905], [2.533, 7.752, 12.371], [3.679, 0.694, 11.315], [3.376, 1.252, 12.8], [7.447, 4.266, 8.165], [7.717, 10.283, 6.849], [4.834, 8.659, 7.614], [3.55, 8.438, 5.321], [6.295, 1.504, 10.086], [1.484, 5.181, 7.011], [7.299, 7.582, 7.599], [1.122, -0.112, 12.83], [8.044, 9.378, 9.382], [6.846, 0.338, 11.098], [5.354, 0.035, 5.98], [4.216, 9.642, 11.566], [2.321, 7.546, 5.943], [7.499, 9.315, 18.843], [2.568, 2.095, 18.934], [3.694, 3.955, 24.51], [6.14, 7.449, 24.558], [4.42, -0.226, 19.01], [6.459, 5.697, 22.746], [7.576, 0.45, 23.026], [7.952, 2.55, 18.63], [3.738, 5.694, 22.55], [2.63, 5.618, 18.624], [2.651, 7.285, 20.986], [8.993, 9.197, 22.549], [7.577, 3.948, 23.032], [8.947, 7.45, 24.507], [3.693, 0.45, 24.501], [2.328, 7.446, 23.028], [6.135, 0.445, 24.551], [9.112, 3.868, 17.545], [7.821, 7.452, 20.938], [8.011, 5.189, 18.701], [8.855, 9.251, 20.29], [4.761, 7.711, 19.572], [8.941, 0.452, 24.502], [4.424, 1.667, 15.032], [1.405, 3.871, 18.9], [10.241, 5.697, 24.135], [0.16, 5.082, 17.776], [2.328, 3.949, 23.032], [4.993, 9.195, 24.129], [6.458, 2.2, 22.744], [1.213, 9.198, 22.748], [6.418, 3.884, 19.394], [6.017, 5.655, 15.071], [6.138, 3.944, 24.561], [7.768, 3.889, 20.942], [8.987, 2.203, 22.55], [4.99, 5.696, 24.137], [2.325, 0.449, 23.03], [3.738, 2.205, 22.551], [8.941, 5.768, 20.445], [7.579, 7.447, 23.031], [3.834, 2.346, 20.516], [1.209, 5.697, 22.741], [10.372, 0.493, 20.615], [10.265, 4.102, 20.214], [10.109, 7.299, 19.931], [9.141, 2.138, 20.382], [8.945, 3.955, 24.507], [3.741, 9.195, 22.545], [1.208, 2.198, 22.74], [10.1, 9.63, 18.513], [4.806, 3.743, 16.634], [2.525, 3.962, 20.729], [2.649, 0.503, 20.888], [1.192, 0.393, 19.127], [7.872, 0.535, 20.883], [10.24, 9.197, 24.137], [3.892, 5.793, 20.294], [0.89, 7.445, 24.557], [0.884, 0.449, 24.559], [4.99, 2.198, 24.136], [6.332, 7.415, 16.933], [0.888, 3.945, 24.558], [5.256, 2.26, 19.096], [3.697, 7.448, 24.5], [3.493, 9.063, 20.4], [10.239, 2.198, 24.134], [7.732, 6.748, 15.698], [2.082, -0.057, 16.978], [5.717, 9.005, 18.11], [6.464, 9.196, 22.738], [8.987, 5.7, 22.549], [5.026, 4.051, 20.872], [1.94, 9.005, 19.191], [4.17, 1.534, 17.177], [8.638, 0.04, 16.741], [0.574, 7.471, 17.963], [3.228, 5.469, 14.658], [2.964, 9.899, 14.606], [9.84, 2.572, 15.882], [7.956, 8.495, 14.397], [5.015, 3.702, 14.332], [7.068, 2.538, 14.124], [8.398, 4.803, 15.924], [10.492, 2.203, 18.606], [5.967, -0.02, 16.702], [0.624, 4.248, 14.538], [5.274, 5.386, 18.76], [5.823, 10.351, 14.076], [4.415, 6.012, 16.766], [1.47, 6.255, 13.657], [8.812, 3.762, 13.847], [3.91, 8.46, 16.688], [1.549, 7.961, 15.758]]}, "run_times": ["melt and quench of 2 cells with the learned potential PET-MAD, 64 runs (166 atoms): 2,287 to 4,981 s each on 4 vCPUs (AMD EPYC, Intel Xeon).", "r²SCAN relaxation, 128 runs (166 atoms): 161 to 1,592 s each on 16 vCPUs (AMD EPYC, Intel Xeon).", "HSE06 single point, 4 runs (166 atoms): 442 to 631 s each on 16 vCPUs (AMD EPYC)."]}